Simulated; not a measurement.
{"formula": "Sc4MoRu5", "space_group": "P4/mmm", "property": "plasma frequency and Fermi velocity", "method": {"name": "r²SCAN", "program": "The DFT code and BoltzTraP2 26.3.1", "known_error": "In our tests on 28 metals, its plasma frequencies missed the measured ones by 13% in the median and were mostly too high, most of all in the magnets Fe and FeSn, at 1.7 and 2.6 times the measured."}, "notes": ["BoltzTraP2 interpolated the bands from 2079 irreducible k-points. The sums over the Fermi surface are at 300 K, without spin–orbit coupling. The plasma frequency is Drude's, unscreened. All electrons are taken to have one mean free path λ, which isn't calculated. Correlations that make electrons heavier are left out."], "values": {"plasma_frequency_eV": 4.87, "rms_fermi_velocity_1e5_m_per_s": 5.06, "resistivity_times_mean_free_path_1e-16_ohm_m2": 12.0, "lowest_plasma_frequency_eV": 2.49, "highest_plasma_frequency_eV": 5.7, "resistivity_times_mean_free_path_along_best_axis_1e-16_ohm_m2": 9.05, "resistivity_times_mean_free_path_along_worst_axis_1e-16_ohm_m2": 35.2}, "structure": {"cell": {"a": 3.155, "c": 16.035}, "sites": [["Sc", "2g", 0, 0, 0.2023], ["Sc", "2g", 0, 0, 0.4001], ["Mo", "1a", 0, 0, 0], ["Ru", "1d", 0.5, 0.5, 0.5], ["Ru", "2h", 0.5, 0.5, 0.0915], ["Ru", "2h", 0.5, 0.5, 0.2968]], "relaxed_in": "r²SCAN", "starting_structure": "a calculated one from the Alexandria database"}, "ground_state": {"method": "r²SCAN", "program": "dft", "energy_above_hull_meV_per_atom": 58, "magnetic_order": "none"}, "notes_on_the_results": {"notes": ["The plasma frequency is 5.70 eV in the ab plane and 2.49 along c, with a root mean square of 4.87. On their own k-mesh, these sums have 0.57 states per eV and atom at the Fermi level.", "The resistivity times λ is 9.05 × 10⁻¹⁶ Ω m² in the ab plane and 35.2 along c, with a harmonic mean of 12.0."]}, "run_times": {"this_property": ["r²SCAN single point with band energies (10 atoms, 324 k-points, bands at 63 k-points): 14 s on 4 vCPUs (AMD EPYC).", "r²SCAN single point with band energies, 9 runs (10 atoms, 324 k-points): from 9 s (bands at 144 k-points) to 24 s (bands at 1,039 k-points) on 16 vCPUs (AMD EPYC), summing to 2.7 min.", "BoltzTraP2, band interpolation and Boltzmann transport, 5 runs (10 atoms, 10 bands): from 6 s (63 irreducible k-points) to 39 s (2,079 irreducible k-points) on 4 vCPUs (AMD EPYC), summing to 74 s.", "Together these used 49 vCPU-minutes."]}}